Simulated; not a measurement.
{"formula": "LiCm2IrO6", "space_group": "P2_1/c", "property": "relaxed structure and formation energy", "method": {"name": "r²SCAN", "program": "The DFT code, and the DFT code for spin–orbit coupling, in r²SCAN's locally collinear form", "known_error": "On compounds of Pa to Cm in our tests, with or without rVV10, it missed over 50 measured formation enthalpies by 0.07 to 0.08 eV per atom and 147 volumes by 2.2% on average."}, "notes": ["DFT took every step of the relaxation. No distortion of lower symmetry was looked for, except any that an order of spins or orbitals brings, so the crystal may be unstable against one.", "The values with spin–orbit coupling rest on a further run, with no atom moved and the spins started along c. All the others leave it out. With Pa to Cm we haven't tested the coupling's effect on the formation energy against measurement, and it can differ much between functionals and between programs.", "The hull is built from a list of measured and predicted phases of these elements, in the same method. Most of those were relaxed by a learned potential and then loosely by DFT, which in a few left the potential's cell as it was.", "In our tests the cohesive energies of 22 transition metals missed by 0.4 eV per atom on average, and a compound carries its elements' errors in proportion.", "In our tests the cohesive energies of Th to Cm missed by up to 1 eV per atom.", "The density takes Cm's mass number as 247.", "A label such as O1 counts that element's sites, in the structure's order.", "Our list of phases has no other structure of this formula, so none was compared.", "Nearly all the compounds of Cm from which the hull is built are copies of like elements' compounds, so a missing competing phase is likelier than usual.", "Curium has no stable isotope, so this crystal is radioactive.", "Its two gaps alone don't show whether spin–orbit coupling has inverted the bands.", "Without a U, r²SCAN can turn an insulating oxide or halide with moments into a metal.", "The magnetic orders were compared without spin–orbit coupling, which is strong on Ir, and can change which is lowest.", "r²SCAN can give a metal moments that are too large, or that the real one lacks, and can choose the wrong order."], "caution": "Some of these results are doubtful; see the notes after them.", "values": {"formation_energy_eV_per_atom": -2.459, "energy_above_hull_meV_per_atom": 0, "cohesive_energy_eV_per_atom": 5.79, "band_gap_eV": 0.0, "states_at_fermi_level_per_eV_per_atom": 0.16, "unenhanced_sommerfeld_coefficient_mJ_per_K2_per_mol_of_atoms": 0.39, "density_g_per_cm3": 11.04, "volume_Å3_per_atom": 11.87, "magnetic_order": "ferrimagnetic", "kind_of_order_is_decided_in_this_method": true, "net_moment_μB_per_formula_unit": 12.0, "formation_energy_with_spin_orbit_eV_per_atom": -2.463, "band_gap_with_spin_orbit_eV": 0.13, "dimensions_of_bonding": 3, "is_polar": false, "nearest_neighbours_Å": {"Ir–O": 1.95, "Li–O": 2.03, "Cm–O": 2.31}, "neighbours": {"Li": "6 O (2 at 2.03, 2 at 2.12 and 2 at 2.17 Å) [LiO₆ octahedron, angles 87 to 93°]", "Cm": "8 O at 2.31 to 2.71 Å [1 more O at 3.19 Å]", "Ir": "6 O (2 at 1.95, 2 at 1.99 and 2 at 2.00 Å) [IrO₆ octahedron]", "O1": "1 Ir at 2.00 Å, 1 Li at 2.12 Å and 3 Cm (1 at 2.35, 1 at 2.58 and 1 at 2.60 Å)", "O2": "1 Ir at 1.95 Å, 1 Li at 2.17 Å and 3 Cm (1 at 2.40, 1 at 2.56 and 1 at 2.71 Å)", "O3": "1 Ir at 1.99 Å, 1 Li at 2.03 Å and 2 Cm at 2.31 and 2.34 Å"}, "shortest_distances_of_other_pairs_Å": {"Li–Cm": 3.09, "Cm–Ir": 3.13, "Cm–Cm": 3.8, "Li–Ir": 3.85}, "lowest_mixture_of_other_formulas": [{"formula": "Cm3IrO7", "space_group": "P2_1/c", "share_of_atoms": 0.733, "formation_energy_eV_per_atom": -2.725, "structure_is_by_analogy": true}, {"formula": "Li3IrO4", "space_group": "C2/m", "share_of_atoms": 0.267, "formation_energy_eV_per_atom": -1.658, "structure_is_from": "OQMD"}], "energy_above_that_mixture_meV_per_atom": -19}, "structure": {"cell": {"a": 5.351, "b": 5.762, "c": 9.275, "beta": 123.91}, "sites": [["Li", "2a", 0, 0, 0], ["Cm", "4e", 0.2278, 0.076, 0.7459], ["Ir", "2d", 0.5, 0, 0.5], ["O", "4e", 0.1451, 0.1852, 0.4508], ["O", "4e", 0.2749, 0.7117, 0.4465], ["O", "4e", 0.3537, 0.0331, 0.2509]], "relaxed_in": "r²SCAN", "before_relaxation": {"source": "a guess, made by putting other elements into another crystal's structure, with its cell estimated from like compounds, by learned potentials and a fit to DFT's volumes", "space_group": "P2_1/c", "cell": {"a": 5.45, "b": 5.574, "c": 9.456, "beta": 125.12}, "sites": [["Li", "2a", 0, 0, 0], ["Cm", "4e", 0.2297, 0.0737, 0.7483], ["Ir", "2d", 0.5, 0, 0.5], ["O", "4e", 0.1517, 0.1875, 0.4515], ["O", "4e", 0.2674, 0.7112, 0.4469], ["O", "4e", 0.353, 0.0296, 0.2542]]}}, "notes_on_the_results": {"notes": ["The states at the Fermi level are averaged over about 0.1 eV. Its bands overlap so little that this average may be what gives it most of them, so they and the Sommerfeld coefficient are only rough.", "Through its 6 O, Li shares faces with 2 Cm, edges with 4 Cm, and corners with 2 Cm and 6 Ir. Through its 8 O, Cm shares faces with 1 Li and 1 Ir, edges with 2 Li, 4 Cm and 2 Ir, and corners with 1 Li, 6 Cm and 1 Ir. Through its 6 O, Ir shares faces with 2 Cm, edges with 4 Cm, and corners with 6 Li and 2 Cm.", "The formation energy is relative to bcc Li, antiferromagnetic distorted double hcp Cm, fcc Ir and O₂ molecules.", "The relaxed crystal is itself among the listed phases, one built by analogy with a form of LiNd₂IrO₆.", "It has no gap, as the valence and conduction bands overlap, by at least 0.06 eV.", "The run with the coupling has a gap of 0.13 eV, and the ground state has none without it, where one under 0.05 eV counts as none. The spins' common axis was held where it started, and another may be lower in energy.", "With spin–orbit coupling, Ir's spin density can point many ways within each atom, and r²SCAN has no unique form for that. The run with it takes the locally collinear form, which follows the spin's direction at each point. The gap and Ir's spin can depend strongly on that choice, and on the code. The projected form, which is the DFT code's default and takes only the spin along one axis, tends to give narrower gaps, and the multicollinear form wider ones. None is known to be the most accurate. We haven't tested this form's energies or densities of states against another code."]}, "run_times": {"relaxation_and_ground_state": ["r²SCAN single point (20 atoms, 36 k-points, spin-polarised): 83 s on 4 vCPUs (Intel Xeon).", "r²SCAN single point, 22 runs (spin-polarised): from 18 s (20 atoms, 90 k-points, light settings) to 4.0 min (40 atoms, 210 k-points) on 16 vCPUs, summing to 21 min.", "r²SCAN relaxation, 2 runs (spin-polarised): 1.8 min (40 atoms, 50 k-points, 5 steps) and 4.6 min (20 atoms, 168 k-points, 8 steps) on 16 vCPUs.", "r²SCAN single point with band energies, 5 runs (20 atoms, 420 k-points, spin-polarised): from 78 s (bands at 35 k-points) to 3.9 min (bands at 272 k-points) on 16 vCPUs, summing to 13 min.", "r²SCAN single point with band energies (20 atoms, 90 k-points, bands at 19 k-points, with the density of states on a finer mesh, spin-polarised): 7.2 min on 4 vCPUs (Intel Xeon).", "r²SCAN+SOC single point with band energies (20 atoms, 90 k-points, bands at 19 k-points, with a search for the band edges over many further k-points, with the density of states on a finer mesh): 50 min on 4 vCPUs (Intel Xeon).", "Together these used 15 vCPU-hours."]}}